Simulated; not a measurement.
{"formula": "Ag2ZnAl", "space_group": "P4/mmm", "property": "electric field gradients and quadrupole couplings", "method": {"name": "r²SCAN", "program": "dft", "known_error": "In our tests on 74 crystals, 83 quadrupole couplings of various elements lay typically 10% from the measured ones, and within 25% four times in five, though small ones can be far off."}, "notes": ["The gradients are for atoms at rest. Vzz is the tensor's principal value of largest size. A coupling is the size of eQVzz/h, for the isotope's tabulated quadrupole moment Q (Stone, IAEA, INDC(NDS)-0833, 2021)."], "caution": "Some of these results are doubtful; see the notes after them.", "values": {"sites": {"Ag": {"Vzz_1e21_V_per_m2": 0.37, "asymmetry": 0.09}, "Zn": {"Vzz_1e21_V_per_m2": -0.48, "asymmetry": 0.0, "isotope": "67Zn", "quadrupole_coupling_size_MHz": 1.43, "highest_NQR_line_MHz": 0.428}, "Al": {"Vzz_1e21_V_per_m2": 0.18, "asymmetry": 0.0, "Vzz_axis": "along c", "isotope": "27Al", "quadrupole_coupling_size_MHz": 0.646, "highest_NQR_line_MHz": 0.194}}}, "structure": {"cell": {"a": 4.483, "c": 3.133}, "sites": [["Ag", "2e", 0, 0.5, 0.5], ["Zn", "1a", 0, 0, 0], ["Al", "1c", 0.5, 0.5, 0]], "relaxed_in": "r²SCAN", "starting_structure": "a calculated one from the Alexandria database"}, "ground_state": {"method": "r²SCAN", "program": "dft", "energy_above_hull_meV_per_atom": 28, "magnetic_order": "none"}, "notes_on_the_results": {"notes": ["By Löwdin's projections, Al's p orbital along the axis of Vzz holds 0.85 electrons, and the two across it 1.05 each on average. These counts move charge from anions to cations, so they compare only between sites with like neighbours, and to about 0.03 electron. In our tests an imbalance of under 0.2 electron followed the gradient poorly.", "At Ag and Zn, a coarser mesh of k-points may change the gradient by up to a quarter, or by 0.04 × 10²¹ V/m² where it is small.", "The remaining notes are on the crystal's structure and ground state.", "The crystal's relaxation moved far from the starting structure.", "The crystal's relaxation began in space group Cmmm with 4 atoms in the primitive cell, and ended within 0.03 Å of the higher symmetry of space group P4/mmm."]}, "run_times": {"this_property": ["r²SCAN single point with electric field gradients, 2 runs (4 atoms): 7 s (5,832 k-points) and 16 s (15,552 k-points) on 16 vCPUs (AMD EPYC).", "r²SCAN single point (4 atoms, 3,388 k-points): 40 s on 4 vCPUs (Intel Xeon).", "Together these used 8.8 vCPU-minutes."]}}